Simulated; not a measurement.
{"formula": "EuPt2", "space_group": "Fd-3m", "property": "electric field gradients and quadrupole couplings", "method": {"name": "r²SCAN", "program": "dft", "known_error": "These runs use the DFT code's usual PAW data, as the ground state did."}, "notes": ["The gradients are for atoms at rest. Vzz is the tensor's principal value of largest size.", "Spin–orbit coupling is left out, which can move the gradients at and beside Eu and Pt. In our tests it moved some heavy elements' by next to nothing, and Bi's in Bi₂Se₃ by over half.", "We haven't compared a gradient at Pt with measurement, so the known error doesn't cover it.", "The gradients are those of the magnetic state, whose order, uneven filling of the orbitals or slight distortion can give a site a gradient or an asymmetry that the structure's symmetry forbids. Where it makes a site's atoms differ, the largest is given.", "The remaining notes are on the crystal's structure and ground state.", "r²SCAN puts Eu's filled 4f levels too high, which narrows the gap of a compound of divalent Eu or closes it, and its volume can be 5% too small.", "r²SCAN can choose the wrong magnetic order in a metal."], "caution": "The crystal's structure or ground state is in some doubt; see the notes after the results.", "structure": {"origin_choice": 2, "cell": {"a": 7.744}, "sites": [["Eu", "8a", 0.125, 0.125, 0.125], ["Pt", "16d", 0.5, 0.5, 0.5]], "relaxed_in": "r²SCAN", "starting_structure": "a measured one from the Crystallography Open Database"}, "values": {"sites": {"Eu": {"Vzz_1e21_V_per_m2": 0.0}, "Pt": {"Vzz_1e21_V_per_m2": -24.4, "asymmetry": 0.0, "Vzz_axis": "along ⟨111⟩"}}}, "ground_state": {"method": "r²SCAN", "program": "dft", "energy_above_hull_meV_per_atom": 0, "magnetic_order": "ferromagnetic"}, "notes_on_the_results": {"notes": ["Among the atoms of Pt, Vzz lies along 4 different directions.", "By Löwdin's projections in the DFT code, Pt's d orbitals hold 8.97 electrons, and dxy + dx²−y² − (dxz + dyz)/2 − dz² is +0.14, with z along the axis of Vzz. These counts move charge from anions to cations, so they compare only between sites with like neighbours, and to about 0.03 electron. A positive imbalance makes Vzz more positive, but uneven p orbitals, which aren't counted, often outweigh it.", "The gradient at Pt is what is left of large parts that cancel.", "The remaining notes are on the crystal's structure and ground state.", "Spin–orbit coupling takes the ground state's density of states at the Fermi level from 1.00 to 1.24 per eV per atom. So large a change may come from a sharp peak, and is then unreliable."]}, "run_times": {"this_property": ["r²SCAN single point with electric field gradients (6 atoms, 15×15×15 k-mesh, spin-polarised): 2.6 min on 4 vCPUs (Intel Xeon).", "r²SCAN single point with electric field gradients on a coarser k-mesh as a check (6 atoms, 12×12×12 k-mesh, spin-polarised): 46 s on 4 vCPUs (Intel Xeon).", "r²SCAN single point (6 atoms, 9×9×9 k-mesh, spin-polarised): 36 s on 4 vCPUs (AMD EPYC).", "Together these used 16 vCPU-minutes."]}}